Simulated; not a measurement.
{"formula": "MoPt", "space_group": "Pmma", "property": "phonon spectrum", "method": {"name": "harmonic phonons by finite displacements in r²SCAN", "program": "The DFT code for the forces and phonopy 4.13 for the interpolation, with our own scripts for the force constants and sums", "known_error": "In our tests on crystals that r²SCAN makes metals without moments, the entropy at 298 K was typically 2% from the measured one and at worst 13% too low (13 crystals), the highest optical frequency at Γ, without any longitudinal shift, typically 4% and at worst 14% (14), and the zone's boundary wasn't tested."}, "notes": ["The force constants are from frozen waves at 12 distinct wavevectors, on a superlattice that is at least 8 Å across.", "The electrons are smeared by 0.15 eV, which weakens any anomaly that comes from the Fermi surface.", "On a superlattice under 10 Å across the displacements may be off by 5% or more, since it has few of the long waves on which they rest.", "The sums over the modes are given whether or not the crystal survives to each temperature, and leave out anharmonicity, thermal expansion and the electrons' part.", "The k-points can move a metal's low modes far: in our tests a denser mesh raised one by half in one metal, and made a large imaginary one real in another.", "An instability that the Fermi surface causes between the calculated wavevectors could be missed, as could a weak one to a uniform strain.", "The Debye temperature is that of a Debye spectrum with the same mean frequency, and can lie far from the usual one, which rests on the sound waves.", "The dispersion's lines are in the reciprocal axes of the conventional cell, and run from Γ up to the wave that doubles the primitive cell. A point with * is interpolated, which is least sure for the lowest branches, and can make a real mode imaginary. On a superlattice under 10 Å across, a low mode with * can be off by half or more, as one was in our test of HfVGe.", "Wavevectors q are in the reciprocal axes of the conventional cell.", "The values leave out spin–orbit coupling."], "structure": {"cell": {"a": 4.476, "b": 2.729, "c": 4.952}, "sites": [["Mo", "2e", 0.25, 0, 0.1623], ["Pt", "2f", 0.25, 0.5, 0.6632]], "relaxed_in": "r²SCAN", "starting_structure": "a calculated one from the Materials Project"}, "values": {"has_imaginary_modes": false, "highest_frequency_cm-1": 251, "optical_frequencies_at_gamma_cm-1": [96, 132, 144, 147, 159, 181, 189, 211, 222], "frequencies_at_zone_boundary_cm-1": {"q = (0, 0, 1/2)": [77, 77, 84, 108, 122, 149, 153, 170, 194, 201, 213, 222], "q = (0, 1/2, 1/2)": [80, 118, 146, 146, 159, 169, 173, 185, 190, 200, 206, 217], "q = (1/2, 0, 0)": [87, 87, 95, 95, 136, 136, 143, 143, 195, 195, 226, 226], "q = (1/2, 0, 1/2)": [105, 105, 109, 109, 143, 143, 154, 154, 194, 194, 251, 251], "q = (1/2, 1/2, 0)": [109, 109, 150, 150, 174, 174, 196, 196, 209, 209, 230, 230], "q = (1/2, 1/2, 1/2)": [110, 110, 131, 131, 168, 168, 180, 180, 197, 197, 229, 229], "q = (0, 1/2, 0)": [118, 118, 144, 156, 172, 174, 184, 192, 193, 197, 200, 240]}, "dispersion_cm-1": {"(ζ, 0, 0)": {"ζ = 0": [0, 0, 0, 96, 132, 144, 147, 159, 181, 189, 211, 222], "ζ = 1/8*": [23, 27, 56, 98, 132, 140, 145, 158, 183, 191, 214, 221], "ζ = 1/4*": [46, 53, 99, 102, 131, 132, 140, 155, 185, 196, 220, 221], "ζ = 3/8*": [68, 76, 100, 108, 132, 135, 138, 149, 189, 198, 223, 225], "ζ = 1/2": [87, 87, 95, 95, 136, 136, 143, 143, 195, 195, 226, 226]}, "(0, ζ, 0)": {"ζ = 0": [0, 0, 0, 96, 132, 144, 147, 159, 181, 189, 211, 222], "ζ = 1/8*": [43, 46, 86, 110, 136, 143, 174, 180, 186, 189, 209, 227], "ζ = 1/4": [81, 86, 139, 142, 144, 146, 178, 185, 203, 206, 219, 236], "ζ = 3/8*": [108, 110, 146, 152, 173, 176, 179, 184, 196, 198, 213, 239], "ζ = 1/2": [118, 118, 144, 156, 172, 174, 184, 192, 193, 197, 200, 240]}, "(0, 0, ζ)": {"ζ = 0": [0, 0, 0, 96, 132, 144, 147, 159, 181, 189, 211, 222], "ζ = 1/8*": [25, 25, 47, 95, 130, 145, 148, 160, 183, 192, 210, 223], "ζ = 1/4*": [48, 48, 86, 94, 123, 147, 150, 164, 186, 199, 208, 225], "ζ = 3/8*": [67, 68, 90, 113, 114, 149, 152, 168, 191, 204, 208, 224], "ζ = 1/2": [77, 77, 84, 108, 122, 149, 153, 170, 194, 201, 213, 222]}}, "density_of_states": {"bin_width_cm-1": 20, "percent_of_modes": [0, 0, 1, 2, 6, 14, 9, 15, 9, 20, 11, 12, 1]}, "mean_frequency_cm-1": 164, "mean_frequency_by_element_cm-1": {"Mo": 192, "Pt": 136}, "debye_temperature_of_the_mean_frequency_K": 314, "widest_gap_cm-1": 0, "zero_point_energy_meV_per_atom": 30.5, "vibrational_free_energy_meV_per_atom": {"50 K": 30, "100 K": 27, "200 K": 9, "298 K": -20, "600 K": -151, "1000 K": -385}, "vibrational_entropy_J_per_K_mol_atoms": {"50 K": 2.3, "100 K": 10.0, "200 K": 23.5, "298 K": 32.7, "600 K": 49.6, "1000 K": 62.2}, "isochoric_heat_capacity_J_per_K_mol_atoms": {"50 K": 6.2, "100 K": 16.0, "200 K": 22.1, "298 K": 23.6, "600 K": 24.6, "1000 K": 24.8}, "isochoric_specific_heat_at_298_K_J_per_g_K": 0.162, "mean_on_site_force_constant_N_per_m": {"Mo": 215, "Pt": 228}, "rms_displacement_along_one_axis_at_298_K_Å": {"Mo": 0.052, "Pt": 0.052}, "rms_displacement_along_one_axis_at_0_K_Å": {"Mo": 0.031, "Pt": 0.026}, "rms_displacement_by_axis_at_298_K_Å": {"Mo": {"a": 0.053, "b": 0.054, "c": 0.05}, "Pt": {"a": 0.053, "b": 0.05, "c": 0.054}}}, "ground_state": {"method": "r²SCAN", "program": "dft", "energy_above_hull_meV_per_atom": 0, "magnetic_order": "none"}, "notes_on_the_results": {"notes": ["The zone's boundary is listed only where a wave doubles the cell. The softest mode there has 81% of its kinetic energy on Pt and 19% on Mo, and moves the atoms mostly along b. Pt moves furthest.", "The spectrum has no gap wider than 6 cm⁻¹."]}, "run_times": {"this_property": ["r²SCAN single point (4 atoms, 2,304 k-points): 10 s on 4 vCPUs (AMD EPYC).", "r²SCAN single point, 29 runs: from 19 s (4 atoms, 2,304 k-points) to 2.6 min (16 atoms, 576 k-points) on 16 vCPUs, summing to 31 min.", "phonopy, phonon spectrum and thermal properties from given force constants (4 atoms): 2 s on 4 vCPUs (AMD EPYC).", "phonopy, phonon density of states from given force constants (4 atoms): 1 s on 4 vCPUs (AMD EPYC).", "phonopy, phonon dispersion from given force constants (4 atoms): 2 s on 4 vCPUs (AMD EPYC).", "Together these used 8.3 vCPU-hours."]}}